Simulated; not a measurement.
{"formula": "Y4SnGeTe2", "space_group": "I-4m2", "property": "Mössbauer parameters", "of": {"nucleus": "119Sn"}, "method": {"name": "r²SCAN+rVV10", "program": "dft", "known_error": "In our tests its isomer shifts missed 27 measured ones by 0.12 mm/s on average, and its splittings were typically a quarter off, and too large for tin(II)."}, "notes": ["The parameters are for atoms at rest. Velocities are for the γ ray of 23.87 keV. The splitting has the sign of eQVzz, for the excited level's tabulated quadrupole moment Q of −132 mb (Stone, IAEA, INDC(NDS)-0833, 2021).", "The isomer shift is against CaSnO₃ or SnO₂, from the density at the nucleus by a straight line that is fitted to the measured shifts of 27 sites. How well it ranks similar crystals hasn't been tested.", "Spin–orbit coupling is left out, which can move the gradients at and beside Sn and Te. In our tests it moved some heavy elements' by next to nothing, and Bi's in Bi₂Se₃ by over half."], "values": {"sites": {"Sn": {"isomer_shift_mm_per_s": 1.89, "quadrupole_splitting_mm_per_s": 0.26, "Vzz_1e21_V_per_m2": -3.16, "asymmetry": 0, "Vzz_axis": "along c (towards a neighbouring Y)"}}}, "structure": {"cell": {"a": 6.098, "c": 12.277}, "sites": [["Y", "4e", 0, 0, 0.2454], ["Y", "4f", 0, 0.5, 0.0148], ["Sn", "2a", 0, 0, 0], ["Ge", "2c", 0, 0.5, 0.25], ["Te", "2b", 0, 0, 0.5], ["Te", "2d", 0, 0.5, 0.75]], "relaxed_in": "r²SCAN+rVV10", "starting_structure": "a calculated one from the Alexandria database"}, "ground_state": {"method": "r²SCAN+rVV10", "program": "dft", "energy_above_hull_meV_per_atom": 35, "magnetic_order": "none"}, "notes_on_the_results": {"notes": ["At Sn, a coarser mesh of k-points changes the quadrupole splitting by 0.03 mm/s.", "By Löwdin's projections, Sn's valence shell holds 1.38 s and 3.40 p electrons, of which the p orbital along the axis of Vzz holds 1.15 electrons, and the two across it 1.12 each on average. These counts move charge from anions to cations, so they compare only between sites with like neighbours, and to about 0.03 electron. In our tests an imbalance of under 0.2 electron followed the gradient poorly. In a few test crystals an s electron was worth about +3.6 mm/s of shift, and a p electron −0.4."]}, "run_times": {"this_property": ["r²SCAN+rVV10 single point with electric field gradients, 2 runs (8 atoms): 14 s (864 k-points) and 19 s (2,025 k-points) on 16 vCPUs (AMD EPYC).", "r²SCAN+rVV10 single point (8 atoms, 392 k-points): 25 s on 4 vCPUs (AMD EPYC).", "Together these used 10 vCPU-minutes."]}}